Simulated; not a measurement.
{"formula": "Mn2CrSe6", "space_group": "C2/m", "property": "Bader charges", "method": {"name": "r²SCAN+rVV10, with Bader's analysis of the density", "program": "our DFT code", "known_error": "In our tests on over 100 crystals, our DFT code's and VASP's mean charges of an element differed by 0.01 e in the median, and by about 0.3 e at most, in perchlorates, where our DFT code's match a calculation with all the electrons."}, "notes": ["Sites are numbered by element in the order of the structure's list, and are given only where an element's atoms differ by 0.05 e or more.", "A Bader charge is not an oxidation state: in a salt it's usually smaller, and in an alloy it also counts how the atoms share the space.", "Our own script averages the atoms' charges, and gives any maximum of the density on a bond between two like atoms of a non-metal or metalloid to those atoms.", "Electrons between the atoms, as in an electride, count as an atom's unless the density has a maximum there.", "The remaining notes are on the crystal's structure and ground state.", "Without a U, r²SCAN+rVV10 can turn an insulating sulfide or selenide with moments into a metal, as r²SCAN did GaV₄S₈ in our tests, though most such metals had no gap in HSE06 either.", "r²SCAN+rVV10 can give a metal moments that are too large, or that the real one lacks, and can choose the wrong order."], "values": {"mean_charges_e": {"Mn": 1.13, "Cr": 1.22, "Se": -0.58}, "charges_of_unlike_sites_e": {"Se1": -0.59, "Se2": -0.53, "Se3": -0.62}, "mean_basin_volumes_Å3": {"Mn": 10.1, "Cr": 10.2, "Se": 26.9}}, "structure": {"cell": {"a": 15.509, "b": 3.52, "c": 7.261, "beta": 104.95}, "sites": [["Mn", "4i", 0.3341, 0, 0.6675], ["Cr", "2a", 0, 0, 0], ["Se", "4i", 0.1669, 0, 0.0946], ["Se", "4i", 0.168, 0, 0.5726], ["Se", "4i", 0.4981, 0, 0.7542]], "relaxed_in": "r²SCAN+rVV10", "starting_structure": "a calculated one from the Alexandria database"}, "ground_state": {"method": "r²SCAN+rVV10", "program": "our DFT code", "energy_above_hull_meV_per_atom": 7, "magnetic_order": "ferromagnetic"}, "run_times": {"this_property": ["Our DFT code, r²SCAN+rVV10 single point with Bader charges (9 atoms, 640 k-points, spin-polarised): 1.8 min on 16 vCPUs (AMD EPYC)."]}}